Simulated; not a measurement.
{"material": "amorphous SiO₂/largely crystalline HfO₂ with an oxide layer of 50% B and 50% Sr", "family": "dipole layers between amorphous silica and largely crystalline hafnia", "design": {"dopant": "B", "codopant": "Sr", "share": 50}, "added_cations_1e14_per_cm2": {"B": 3.63, "Sr": 3.63}, "method": "Learned potentials made this structure. NEP89 quenched the two films, and PET-MAD relaxed them, and then, with every mass set to 25 u, melted the middle of the stack at 5000 K, held it at 3200 K for 4.5 ps, cooled it to 1400 K in 9 ps and then to 100 K, and relaxed it. r²SCAN at 500 eV (PAW, Γ point, dipole correction) then relaxed it for up to 12 steps, towards 0.12 eV/Å. Atoms tagged 0 stayed where the potentials put them, and those tagged 2 moved as one body. The undoped stacks' and crystalline oxides' values were calculated beforehand in the DFT code, with the same PAW files. A threshold shift is the vacuum step of a blank, which is the same stack with a layer of HfO₂, less this stack's.", "check_against_measurements": "This method missed its check: for six elements, differences between mean shifts were 0.32 V off, where 0.25 was allowed and predicting no change gives 0.44. That supports a large change's direction, and not its size. The other quantities are unchecked. No measured shift was compared for B. Measured with Sr alone, in other stacks: the most negative of five caps of unknown dose (Kirsch et al., Applied Physics Letters, 2008), whose shifts were 0.25 to 0.6 V in size (Sivasubramani et al., VLSI Symposium 2007).", "limits": "There is no silicon channel, gate metal or fixed charge, and the layer was put at the interface by hand. The potentials have no explicit long-range electrostatics. PET-MAD's energies favour large dipoles more than r²SCAN's do, so it probably exaggerates differences between layers. The slab's free faces can set its gap. The melt's height is fixed by an assumed volume for each oxide, which the added thickness mostly repeats.", "note": "This is one small glass. Its step scatters from glass to glass by 0.6 to 1.2 V, depending on the layer, so only the mean of many is a prediction. A state's shares are as the DFT code divides it among the atoms, and another division would give other shares.", "zero_of_the_shifts": "The blank only adds HfO₂ to HfO₂, which should shift nothing, yet its vacuum step lies 0.26 ± 0.05 V from that of the stack with no layer, for an unknown cause. So the zero of these shifts is unsure by about that much, and those from the blank were mostly more negative than the measured ones.", "threshold_shift_of_all_cells_V": {"mean": -0.779, "standard_error": 0.09, "cells": 127, "mean_from_the_stack_with_no_layer": -0.516}, "r2SCAN": {"vacuum_step_hafnia_less_silica_eV": -0.591, "slab_gap_eV": 4.477, "highest_filled_state_shares": {"O": 0.94, "Si": 0.01, "Hf": 0.03, "Sr": 0.02, "B": 0.0}, "lowest_empty_state_shares": {"O": 0.39, "Si": 0.0, "Hf": 0.61, "Sr": 0.0, "B": 0.0}, "threshold_shift_V": 0.044, "largest_force_left_eV_per_angstrom": 0.094, "dopants": {"B": {"effective_coordination_number": 3.14, "oxygen_bond_angstrom": 1.404, "share_of_its_oxygens_on_Si": 0.36, "share_of_its_oxygens_on_Hf": 0.36}, "Sr": {"effective_coordination_number": 4.84, "oxygen_bond_angstrom": 2.513, "share_of_its_oxygens_on_Si": 0.35, "share_of_its_oxygens_on_Hf": 0.47}}, "Si_O_Si_bridges": 45, "oxygens_on_one_Si": 6, "O_O_bonds": 0}, "structure_from_the_learned_potentials": {"cell_angstrom": [10.5, 10.5, 29.0], "elements": "O O Si Si O O O O O Si O O O Si Si Si O O Si O Si O O Si O Si O Si O O O O O O O Si Si O Si O Si Si Si O O O Si Si O Si O O O O Si O O Si O O O O O O Si O O O O O Si O Hf O O O O Hf Hf Hf O O O O O Hf O Hf O Hf O O O O Hf Hf O O Hf O O O Hf Hf Hf O O O O Hf O O Hf O O Hf Hf O O O O O O O O Hf O Hf O O O O Hf O O O Hf Hf O Hf O O Hf O O Sr Sr O O O B O Sr B O Sr B O O O B O", "tags": "010111000101001111101011001110110110000000100001010000011011101101010011221212221111212121112222121211121222112221121122122111121112122122211212111111111111111111", "positions_angstrom": [[4.548, 9.423, 6.286], [9.854, 3.447, 9.371], [1.286, 8.733, 8.895], [0.584, 2.458, 9.816], [4.49, 2.252, 13.454], [3.578, 0.525, 10.428], [8.358, 1.677, 8.457], [8.595, 7.397, 7.75], [8.01, 4.345, 7.562], [4.032, 6.896, 10.177], [7.079, 8.586, 5.797], [0.264, 1.479, 11.076], [4.397, 6.359, 8.673], [4.321, 5.8, 7.177], [5.828, 7.985, 12.29], [2.725, 9.784, 10.955], [8.904, 8.577, 10.111], [8.464, 4.807, 12.276], [9.584, 5.738, 11.592], [0.946, 1.65, 8.439], [9.367, 7.315, 9.171], [2.76, 8.645, 8.208], [5.948, 1.262, 9.688], [4.49, 3.378, 12.376], [8.089, 6.135, 5.57], [7.242, 4.876, 6.217], [7.342, 8.511, 12.241], [4.393, 1.758, 9.768], [4.758, 9.216, 12.677], [6.336, 0.711, 5.315], [3.391, 8.344, 10.625], [2.867, 5.882, 10.612], [6.229, 2.314, 7.354], [5.242, 7.292, 13.711], [3.07, 4.259, 12.535], [0.662, 1.818, 6.828], [0.393, 9.435, 6.221], [3.767, 2.085, 8.288], [6.037, 2.273, 5.756], [2.039, 2.406, 6.252], [8.977, 3.139, 8.025], [6.831, 1.205, 8.355], [0.439, 0.471, 12.356], [0.237, 0.528, 5.922], [6.647, 10.227, 7.734], [4.456, 2.57, 5.616], [3.451, 2.866, 6.871], [8.903, 8.586, 11.74], [1.895, 8.942, 5.779], [2.07, 4.666, 11.311], [9.952, 2.892, 6.743], [6.951, 3.549, 5.245], [3.434, 4.455, 7.153], [9.718, 8.455, 5.627], [8.378, 7.651, 6.162], [4.444, 3.003, 10.775], [1.8, 3.434, 10.277], [3.227, 8.516, 6.634], [9.719, 9.855, 12.318], [0.582, 5.143, 11.783], [1.972, 10.192, 12.355], [3.613, 6.975, 6.306], [5.865, 4.288, 12.542], [5.441, 7.027, 11.031], [6.135, 9.835, 6.236], [9.075, 5.986, 10.056], [0.512, 7.299, 9.072], [9.62, 7.228, 12.292], [0.296, 9.447, 7.834], [5.799, 5.492, 6.611], [7.295, 4.359, 13.302], [1.314, 9.67, 10.153], [1.414, 0.148, 22.225], [5.249, 8.902, 21.746], [3.891, 7.151, 19.961], [0.045, 0.152, 23.698], [1.141, 7.21, 20.143], [9.251, 1.898, 23.326], [1.413, 7.148, 22.224], [9.251, 8.896, 23.328], [1.151, 3.57, 20.101], [7.818, 3.185, 14.328], [3.5, 5.07, 18.596], [8.914, 9.094, 17.97], [5.294, 7.151, 23.704], [7.701, 7.3, 18.146], [8.106, 0.148, 23.754], [5.218, 5.645, 19.544], [2.526, 1.898, 21.942], [9.93, 5.361, 19.709], [0.912, 1.952, 18.012], [8.15, 5.31, 18.592], [0.046, 7.151, 23.699], [8.105, 3.648, 23.753], [3.998, 8.896, 23.329], [6.662, 7.148, 22.23], [9.111, 7.242, 19.719], [10.498, 5.404, 21.741], [2.359, 0.031, 18.242], [7.774, 1.898, 21.942], [6.466, 7.229, 20.101], [9.08, 0.161, 19.963], [7.538, 3.384, 18.263], [1.413, 3.648, 22.225], [5.002, 8.856, 19.56], [8.105, 7.147, 23.755], [5.294, 0.15, 23.703], [7.774, 5.399, 21.941], [5.845, 6.342, 17.779], [5.002, 1.729, 19.637], [7.776, 8.897, 21.942], [5.294, 3.65, 23.704], [3.998, 5.397, 23.331], [6.767, 3.857, 16.489], [9.05, 3.463, 19.83], [3.999, 1.897, 23.331], [7.664, 0.099, 18.517], [3.536, 8.762, 18.07], [10.499, 8.902, 21.742], [5.248, 5.403, 21.747], [3.888, 0.061, 19.756], [0.045, 3.649, 23.697], [2.853, 3.649, 23.753], [6.289, 1.659, 18.143], [3.465, 2.178, 18.435], [10.23, 1.84, 19.625], [6.071, 3.682, 19.826], [6.663, 0.147, 22.231], [6.389, 0.109, 20.144], [8.799, 1.776, 17.868], [0.791, 5.437, 18.269], [2.854, 0.148, 23.753], [2.399, 7.052, 18.55], [10.498, 1.903, 21.74], [2.527, 8.898, 21.938], [1.136, 0.134, 19.985], [9.25, 5.398, 23.327], [6.662, 3.648, 22.23], [5.247, 1.903, 21.747], [2.074, 3.648, 18.277], [2.018, 0.191, 16.337], [2.853, 7.148, 23.752], [10.261, 8.907, 19.594], [2.526, 5.398, 21.94], [1.765, 4.123, 16.24], [3.148, 0.639, 14.326], [10.344, 2.275, 15.753], [0.309, 5.989, 15.593], [7.138, 5.345, 14.614], [6.395, 9.019, 18.075], [4.314, 8.385, 13.76], [0.527, 1.16, 13.778], [1.097, 8.497, 15.611], [9.49, 5.772, 16.039], [2.436, 6.452, 16.448], [4.898, 5.641, 15.713], [7.658, 4.194, 15.448], [1.088, 8.735, 18.074], [8.778, 6.827, 16.457], [9.038, 4.46, 15.989], [1.492, 5.476, 16.154], [3.314, 8.599, 14.555]]}, "structure_after_r2SCAN": {"cell_angstrom": [10.5, 10.5, 29.0], "elements": "O O Si Si O O O O O Si O O O Si Si Si O O Si O Si O O Si O Si O Si O O O O O O O Si Si O Si O Si Si Si O O O Si Si O Si O O O O Si O O Si O O O O O O Si O O O O O Si O Hf O O O O Hf Hf Hf O O O O O Hf O Hf O Hf O O O O Hf Hf O O Hf O O O Hf Hf Hf O O O O Hf O O Hf O O Hf Hf O O O O O O O O Hf O Hf O O O O Hf O O O Hf Hf O Hf O O Hf O O Sr Sr O O O B O Sr B O Sr B O O O B O", "tags": "010111000101001111101011001110110110000000100001010000011011101101010011221212221111212121112222121211121222112221121122122111121112122122211212111111111111111111", "positions_angstrom": [[4.548, 9.423, 6.286], [9.848, 3.44, 9.373], [1.286, 8.733, 8.895], [0.578, 2.451, 9.818], [4.565, 2.194, 13.38], [3.578, 0.498, 10.396], [8.358, 1.677, 8.457], [8.595, 7.397, 7.75], [8.01, 4.345, 7.562], [4.031, 6.886, 10.183], [7.079, 8.586, 5.797], [0.262, 1.48, 11.083], [4.397, 6.359, 8.673], [4.321, 5.8, 7.177], [5.826, 8.016, 12.276], [2.72, 9.776, 10.963], [8.9, 8.565, 10.11], [8.47, 4.78, 12.267], [9.583, 5.719, 11.585], [0.946, 1.65, 8.439], [9.367, 7.306, 9.174], [2.76, 8.645, 8.208], [5.946, 1.256, 9.684], [4.502, 3.349, 12.338], [8.089, 6.135, 5.57], [7.242, 4.876, 6.217], [7.344, 8.529, 12.24], [4.39, 1.74, 9.758], [4.756, 9.258, 12.629], [6.336, 0.711, 5.315], [3.351, 8.318, 10.631], [2.898, 5.847, 10.635], [6.229, 2.314, 7.354], [5.234, 7.35, 13.701], [3.06, 4.191, 12.534], [0.662, 1.818, 6.828], [0.393, 9.435, 6.221], [3.767, 2.085, 8.288], [6.037, 2.273, 5.756], [2.039, 2.406, 6.252], [8.977, 3.139, 8.025], [6.831, 1.205, 8.355], [0.435, 0.47, 12.367], [0.237, 0.528, 5.922], [6.647, 10.227, 7.734], [4.456, 2.57, 5.616], [3.451, 2.866, 6.871], [8.905, 8.577, 11.738], [1.895, 8.942, 5.779], [2.073, 4.639, 11.314], [9.952, 2.892, 6.743], [6.951, 3.549, 5.245], [3.434, 4.455, 7.153], [9.718, 8.455, 5.627], [8.378, 7.651, 6.162], [4.424, 3.001, 10.739], [1.794, 3.427, 10.264], [3.227, 8.516, 6.634], [9.733, 9.838, 12.311], [0.587, 5.132, 11.781], [1.975, 10.211, 12.36], [3.613, 6.975, 6.306], [5.867, 4.272, 12.464], [5.445, 7.053, 11.02], [6.135, 9.835, 6.236], [9.079, 5.97, 10.046], [0.512, 7.299, 9.072], [9.605, 7.209, 12.28], [0.296, 9.447, 7.834], [5.799, 5.492, 6.611], [7.27, 4.351, 13.273], [1.311, 9.67, 10.153], [1.229, 0.244, 22.262], [5.064, 8.998, 21.783], [3.733, 7.252, 20.004], [-0.139, 0.248, 23.735], [0.971, 7.306, 20.172], [9.066, 1.993, 23.362], [1.228, 7.244, 22.261], [9.066, 8.992, 23.365], [0.962, 3.68, 20.118], [7.79, 3.206, 14.326], [3.322, 5.155, 18.681], [8.766, 9.176, 18.009], [5.109, 7.247, 23.741], [7.569, 7.373, 18.174], [7.921, 0.243, 23.79], [5.042, 5.729, 19.6], [2.341, 1.994, 21.978], [9.792, 5.444, 19.737], [0.766, 2.034, 18.03], [8.076, 5.386, 18.561], [-0.138, 7.246, 23.736], [7.921, 3.744, 23.789], [3.813, 8.992, 23.366], [6.478, 7.244, 22.267], [8.955, 7.324, 19.746], [10.314, 5.5, 21.778], [2.218, 0.144, 18.3], [7.589, 1.994, 21.979], [6.303, 7.31, 20.131], [8.914, 0.253, 19.993], [7.394, 3.474, 18.303], [1.229, 3.744, 22.261], [4.853, 8.947, 19.593], [7.92, 7.243, 23.792], [5.109, 0.246, 23.74], [7.59, 5.495, 21.978], [5.719, 6.361, 17.831], [4.855, 1.834, 19.669], [7.592, 8.993, 21.979], [5.11, 3.746, 23.741], [3.813, 5.493, 23.367], [6.736, 3.936, 16.471], [8.871, 3.544, 19.873], [3.814, 1.992, 23.368], [7.51, 0.187, 18.546], [3.396, 8.845, 18.11], [10.314, 8.998, 21.778], [5.063, 5.498, 21.784], [3.736, 0.164, 19.765], [-0.139, 3.745, 23.734], [2.668, 3.745, 23.789], [6.127, 1.753, 18.163], [3.314, 2.311, 18.504], [10.067, 1.929, 19.653], [5.919, 3.779, 19.867], [6.478, 0.243, 22.268], [6.226, 0.204, 20.168], [8.652, 1.87, 17.897], [0.643, 5.548, 18.291], [2.669, 0.243, 23.79], [2.256, 7.149, 18.6], [10.314, 1.999, 21.776], [2.342, 8.994, 21.975], [0.969, 0.24, 20.03], [9.065, 5.494, 23.363], [6.477, 3.744, 22.267], [5.062, 1.999, 21.783], [1.901, 3.75, 18.297], [1.994, 0.303, 16.374], [2.668, 7.244, 23.788], [10.103, 8.997, 19.624], [2.341, 5.494, 21.977], [1.577, 4.244, 16.267], [3.137, 0.723, 14.362], [10.234, 2.37, 15.723], [0.194, 6.204, 15.666], [7.056, 5.372, 14.544], [6.247, 9.091, 18.108], [4.326, 8.461, 13.744], [0.499, 1.159, 13.792], [1.137, 8.622, 15.635], [9.36, 5.916, 16.022], [2.344, 6.54, 16.501], [4.877, 5.744, 15.732], [7.613, 4.265, 15.417], [0.946, 8.854, 18.102], [8.564, 6.919, 16.43], [8.986, 4.591, 15.896], [1.352, 5.61, 16.208], [3.357, 8.702, 14.57]]}, "run_times": ["melt and quench of 2 cells with the learned potential PET-MAD, 64 runs (162 atoms): 2,868 to 6,389 s each on 4 vCPUs (AMD EPYC).", "r²SCAN relaxation, 128 runs (162 atoms): 114 to 1,656 s each on 16 vCPUs (AMD EPYC, Intel Xeon).", "HSE06 single point, 4 runs (162 atoms): 556 to 766 s each on 16 vCPUs (AMD EPYC, Intel Xeon)."]}